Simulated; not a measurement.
{"formula": "BaGa2Si2O8", "space_group": "C2/c", "property": "surface energy and band edges", "of": {"face": "(1 1 -1)", "termination": "O, with GaSi at 1.62 Å, 2 O at 1.83 Å and 4 O at 2.30 Å beneath it as cut"}, "method": {"name": "r²SCAN on a slab, with HSE06 for the band edges that are marked so", "program": "dft", "known_error": "In our tests on ten faces, ionisation energies were on average 0.4 eV off in HSE06 and 0.8 in r²SCAN, and up to 1.1 and 1.7 too low (MgO), and seven faces' affinities 0.3 and 0.4 eV off on average, and up to 0.9 and 1.2; the surface energy is untested."}, "notes": ["The cut parts groups that share a corner in the crystal, and leaves the bridging O on only one of them. Such a face may bond again in a way that wasn't found, and lie much lower.", "The band edges are the crystal's own, and leave out the face's states in the gap.", "The cut isn't flat, but goes round some atoms.", "The cut breaks 8.9 Ba–O (2.63 to 3.22 Å) and 3.5 Ga–O (1.80 to 1.83 Å) bonds per nm², for the two new faces together.", "The slab is bare and stoichiometric. A learned potential (PET-OMat) chose its cut and starting positions, from which r²SCAN relaxed it, with its middle held. A reconstruction may have been missed.", "The remaining notes are on the crystal's structure and ground state.", "A real form can lie above another if it is made at high pressure or temperature. DFT can also misrank two forms, as r²SCAN puts rutile above anatase, and hcp Co above bcc.", "The gap in r²SCAN is typically 20 to 30% too narrow, by our tests."], "caution": "Some of these results are doubtful; see the notes after them.", "values": {"surface_energy_J_per_m2": 0.87, "ionisation_energy_eV": 7.06, "electron_affinity_eV": 2.25, "ionisation_energy_hse06_eV": 7.94, "electron_affinity_hse06_eV": 1.94, "gap_at_face_eV": 4.17, "filled_surface_states_above_valence_top_eV": 0.53, "empty_surface_states_below_conduction_bottom_eV": 0.11, "tensile_surface_stress_averaged_over_directions_N_per_m": 0.1, "outer_atoms_move_out_from_slab_middle_A": {"O": -2.48}}, "structure": {"cell": {"a": 13.497, "b": 13.243, "c": 8.75, "beta": 100.86}, "sites": [["Ba", "8f", 0.1861, 0.2499, 0.2157], ["Ga", "8f", 0.0762, 0.1239, 0.534], ["Ga", "8f", 0.1301, 0.434, 0.886], ["Si", "8f", 0.0766, 0.3621, 0.5204], ["Si", "8f", 0.1444, 0.0706, 0.9046], ["O", "8f", 0.0447, 0.3676, 0.9917], ["O", "8f", 0.0604, 0.1172, 0.9967], ["O", "8f", 0.1072, 0.2496, 0.4689], ["O", "8f", 0.1159, 0.4308, 0.3894], ["O", "8f", 0.1353, 0.051, 0.3984], ["O", "8f", 0.1376, 0.3838, 0.6951], ["O", "8f", 0.1425, 0.1187, 0.7341], ["O", "8f", 0.2499, 0.1159, 0.0043]], "relaxed_in": "r²SCAN", "starting_structure": "a measured one from the Crystallography Open Database", "slab": {"atoms": 156, "thickness_A": 20.4, "surface_cell": {"a": 9.45, "b": 11.99, "gamma": 94.8}}}, "ground_state": {"method": "r²SCAN", "program": "dft", "energy_above_hull_meV_per_atom": 10, "magnetic_order": "none"}, "notes_on_the_results": {"notes": ["Relaxing moves O atoms by up to 3.0 Å, so the values are of a face that has rearranged, and may no longer end as it was cut.", "The surface energy isn't converged with thickness: a thinner slab gives 1.15 J/m².", "The gap at the face isn't converged with thickness: a thinner slab's is at most 1.55 eV.", "Another cut of this face gives 1.01 J/m².", "The remaining notes are on the crystal's structure and ground state.", "The crystal lies 10 meV per atom above another structure of this formula, one built by analogy with a form of BaAl₂Si₂O₈, in space group P2_1/c."]}, "run_times": {"this_property": ["The learned potential PET-OMat, first guess at the structure, which DFT may not use (52 atoms): 12 s on 4 vCPUs (Intel Xeon).", "The learned potential PET-OMat, screening and relaxations of candidate slabs, 5 runs: from 4.8 min (at most 128 atoms, 1 face) to 18 min (at most 200 atoms, 4 faces) on 16 vCPUs (AMD EPYC), summing to 47 min.", "r²SCAN relaxation in a fixed cell, 7 runs (4 k-points, cell with vacuum): from 73 s (104 atoms, 10 steps) to 4.8 min (156 atoms, 22 steps) on 16 vCPUs (AMD EPYC), summing to 16 min.", "r²SCAN single point, 14 runs: from 13 s (52 atoms, 3×3×3 k-mesh) to 3.2 min (156 atoms, 9 k-points, cell with vacuum) on 16 vCPUs (AMD EPYC), summing to 16 min.", "r²SCAN single point with band energies, 4 runs: from 10 s (52 atoms, 12 k-points, bands at 1 k-point) to 5.9 min (156 atoms, 9 k-points, bands at 17 k-points, cell with vacuum) on 16 vCPUs (AMD EPYC), summing to 13 min.", "r²SCAN single point with band energies (52 atoms, 8 k-points, bands at 1 k-point): 26 s on 4 vCPUs (AMD EPYC).", "HSE06 single point (52 atoms, 8 k-points): 27 s on 32 vCPUs (AMD EPYC).", "HSE06 single point, 3 runs (104 atoms, 4 k-points, cell with vacuum): 3.2 to 4.6 min each on 16 vCPUs (AMD EPYC), summing to 12 min.", "Together these used 28 vCPU-hours.", "These runs were for 4 cuts of its faces together."]}}